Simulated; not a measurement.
{"material": "amorphous SiO₂/largely crystalline HfO₂ with an oxide layer of 50% Al and 50% Ta", "family": "dipole layers between amorphous silica and largely crystalline hafnia", "design": {"dopant": "Ta", "codopant": "Al", "share": 50}, "added_cations_1e14_per_cm2": {"Al": 3.63, "Ta": 3.63}, "method": "Learned potentials made this structure. NEP89 quenched the two films, and PET-MAD relaxed them, and then, with every mass set to 25 u, melted the middle of the stack at 5000 K, held it at 3200 K for 4.5 ps, cooled it to 1400 K in 9 ps and then to 100 K, and relaxed it. r²SCAN at 500 eV (PAW, Γ point, dipole correction) then relaxed it for up to 12 steps, towards 0.12 eV/Å. Atoms tagged 0 stayed where the potentials put them, and those tagged 2 moved as one body. The undoped stacks' and crystalline oxides' values were calculated beforehand in the DFT code, with the same PAW files. A threshold shift is the vacuum step of a blank, which is the same stack with a layer of HfO₂, less this stack's.", "check_against_measurements": "This method missed its check: for six elements, differences between mean shifts were 0.32 V off, where 0.25 was allowed and predicting no change gives 0.44. That supports a large change's direction, and not its size. The other quantities are unchecked. Measured with Al alone, in other stacks: +40 mV for each 10¹⁴/cm² (Suarez-Segovia et al., IEEE Electron Device Letters), and +0.12 V for 0.56 nm of its oxide (Zheng et al., IEEE Transactions on Electron Devices, 2022).", "limits": "There is no silicon channel, gate metal or fixed charge, and the layer was put at the interface by hand. The potentials have no explicit long-range electrostatics. PET-MAD's energies favour large dipoles more than r²SCAN's do, so it probably exaggerates differences between layers. The slab's free faces can set its gap. The melt's height is fixed by an assumed volume for each oxide, which the added thickness mostly repeats.", "note": "This is one small glass. Its step scatters from glass to glass by 0.6 to 1.2 V, depending on the layer, so only the mean of many is a prediction. A state's shares are as the DFT code divides it among the atoms, and another division would give other shares.", "zero_of_the_shifts": "The blank only adds HfO₂ to HfO₂, which should shift nothing, yet its vacuum step lies 0.26 ± 0.05 V from that of the stack with no layer, for an unknown cause. So the zero of these shifts is unsure by about that much, and those from the blank were mostly more negative than the measured ones.", "threshold_shift_of_all_cells_V": {"mean": 0.101, "standard_error": 0.066, "cells": 125, "mean_from_the_stack_with_no_layer": 0.368}, "r2SCAN": {"vacuum_step_hafnia_less_silica_eV": -1.674, "slab_gap_eV": 4.106, "highest_filled_state_shares": {"O": 0.95, "Si": 0.0, "Hf": 0.04, "Ta": 0.0, "Al": 0.01}, "lowest_empty_state_shares": {"O": 0.39, "Si": 0.01, "Hf": 0.05, "Ta": 0.54, "Al": 0.0}, "threshold_shift_V": 0.081, "largest_force_left_eV_per_angstrom": 0.107, "dopants": {"Al": {"effective_coordination_number": 4.04, "oxygen_bond_angstrom": 1.781, "share_of_its_oxygens_on_Si": 0.21, "share_of_its_oxygens_on_Hf": 0.64}, "Ta": {"effective_coordination_number": 4.39, "oxygen_bond_angstrom": 1.896, "share_of_its_oxygens_on_Si": 0.25, "share_of_its_oxygens_on_Hf": 0.56}}, "Si_O_Si_bridges": 44, "oxygens_on_one_Si": 8, "O_O_bonds": 0}, "structure_from_the_learned_potentials": {"cell_angstrom": [10.5, 10.5, 29.0], "elements": "O O O Si O Si O Si O O O Si Si O Si O Si O O Si O O O Si Si O O O Si Si O Si O Si O Si O Si O Si O O Si O Si O O O O Si O O O O O O O O O O Si O Si O Si O O O O O Si O O O O O Hf O Hf Hf Hf Hf O O O O Hf O O Hf O O Hf O O Hf O O Hf O O O Hf O O O O Hf O Hf Hf O O O Hf O Hf O Hf O Hf O O Hf O O O O O O O O O O Hf Hf O Hf O Hf O O Hf O O Ta O O O O O O O O O Al Ta O Ta Ta O Al O O Al O Al O", "tags": "000101100101110000010110110111000110101010011011010010101100001101010001111121112211212122222212221121112121221222111212111222212112112122122112111111111111111111111111", "positions_angstrom": [[5.747, 2.725, 7.641], [1.735, 3.892, 5.673], [0.318, 4.396, 7.819], [6.252, 3.092, 9.103], [6.294, 5.914, 7.501], [4.533, 3.765, 11.3], [1.432, 3.847, 10.324], [0.259, 4.372, 6.192], [9.318, 0.576, 5.411], [9.565, 4.999, 12.985], [5.131, 6.697, 5.406], [9.573, 8.755, 11.169], [0.674, 4.964, 9.356], [0.722, 1.883, 11.973], [8.843, 1.992, 6.071], [10.344, 5.91, 5.788], [7.461, 5.685, 8.603], [9.013, 8.357, 6.051], [1.593, 8.544, 7.775], [6.716, 7.988, 10.599], [6.5, 4.325, 5.45], [5.596, 8.842, 9.802], [9.807, 10.124, 12.049], [5.953, 2.95, 6.052], [1.549, 7.936, 9.276], [6.138, 7.8, 12.118], [3.918, 0.04, 8.638], [9.991, 5.451, 10.394], [10.276, 6.016, 11.948], [4.204, 8.941, 9.001], [9.634, 3.344, 5.581], [9.035, 6.769, 6.253], [1.346, 0.962, 8.443], [1.816, 3.043, 11.713], [1.897, 3.867, 13.188], [6.416, 5.857, 5.872], [0.282, 8.544, 10.091], [2.049, 9.017, 6.292], [3.954, 5.152, 11.792], [10.226, 0.905, 8.474], [7.04, 6.535, 9.925], [4.352, 7.884, 7.744], [3.193, 3.701, 6.401], [1.548, 6.318, 9.126], [6.409, 7.6, 13.703], [0.735, 9.336, 5.435], [2.96, 8.428, 9.928], [3.377, 2.597, 11.497], [9.304, 1.963, 7.64], [6.929, 2.051, 11.716], [8.743, 6.346, 7.826], [9.842, 10.011, 7.747], [1.351, 6.294, 12.201], [4.4, 3.028, 5.488], [8.083, 8.873, 10.526], [3.531, 5.275, 6.882], [4.992, 3.852, 9.762], [2.673, 3.764, 16.242], [7.236, 1.981, 5.736], [2.794, 10.474, 6.4], [9.833, 9.723, 6.147], [7.792, 6.409, 5.298], [9.833, 1.17, 11.552], [8.537, 2.076, 12.039], [3.943, 6.858, 6.508], [9.713, 1.082, 9.962], [7.516, 4.09, 8.92], [9.527, 7.449, 12.106], [2.828, 7.73, 5.694], [3.059, 2.506, 7.523], [2.815, 0.906, 7.752], [6.688, 1.874, 10.117], [0.995, 9.309, 17.428], [5.604, 8.072, 20.072], [2.506, 2.822, 20.033], [10.049, 0.646, 18.586], [0.458, 5.553, 23.272], [1.937, 0.33, 19.857], [8.922, 4.247, 14.674], [3.474, 1.801, 16.294], [2.209, 8.217, 22.167], [7.457, 5.553, 23.272], [10.333, 6.828, 17.993], [10.428, 3.171, 15.277], [7.459, 6.806, 21.688], [3.854, 5.539, 14.337], [9.207, 8.216, 22.17], [3.9, 0.11, 17.596], [7.456, 4.082, 21.884], [5.704, 2.966, 22.174], [0.457, 9.332, 21.884], [9.206, 4.405, 23.699], [7.459, 0.301, 23.278], [7.455, 1.555, 21.696], [0.702, 4.207, 18.842], [0.458, 0.3, 23.278], [5.712, 9.654, 23.7], [2.207, 4.403, 23.702], [0.564, 2.177, 19.494], [1.985, 7.993, 19.944], [7.46, 9.334, 21.881], [4.77, 5.221, 18.9], [1.222, 7.216, 16.371], [5.934, 3.324, 12.121], [5.702, 1.598, 23.651], [5.384, 8.211, 14.833], [2.206, 6.846, 23.64], [0.818, 6.061, 19.64], [5.707, 6.848, 23.642], [3.956, 5.553, 23.27], [7.43, 1.873, 19.467], [3.954, 4.08, 21.882], [9.205, 9.652, 23.702], [9.209, 1.596, 23.651], [2.819, 4.195, 18.335], [5.72, 5.103, 16.486], [0.608, 0.622, 16.608], [2.205, 1.593, 23.653], [3.936, 6.949, 19.427], [5.705, 4.408, 23.696], [7.367, 8.535, 19.215], [7.439, 6.352, 18.526], [2.579, 5.435, 20.102], [2.205, 2.963, 22.177], [0.457, 6.805, 21.687], [3.958, 6.806, 21.687], [2.21, 9.651, 23.698], [9.199, 2.73, 20.102], [9.21, 6.846, 23.644], [9.271, 8.512, 19.997], [5.59, 2.205, 20.128], [0.457, 1.553, 21.695], [4.16, 2.659, 18.054], [4.79, 2.792, 14.952], [9.205, 2.965, 22.176], [3.812, 1.299, 19.507], [3.954, 1.554, 21.695], [5.71, 8.217, 22.168], [1.64, 1.986, 17.719], [3.96, 0.3, 23.278], [3.962, 9.333, 21.884], [7.111, 10.455, 18.957], [0.586, 9.471, 19.365], [0.457, 4.08, 21.885], [7.153, 3.368, 18.241], [4.312, 9.076, 16.253], [4.699, 0.359, 15.209], [8.028, 8.413, 17.19], [6.409, 0.904, 12.789], [7.757, 8.482, 13.989], [2.366, 6.276, 17.859], [2.01, 0.956, 15.323], [7.241, 0.292, 15.648], [6.615, 5.979, 13.946], [9.71, 0.162, 15.29], [2.701, 5.52, 12.956], [5.427, 4.693, 14.783], [9.989, 7.955, 15.548], [8.61, 9.189, 15.489], [6.222, 1.384, 14.608], [2.726, 8.416, 15.682], [1.439, 4.019, 15.018], [4.657, 7.977, 17.686], [7.176, 3.162, 14.627], [6.385, 4.929, 18.16], [8.604, 5.51, 16.065], [8.698, 6.662, 17.32], [1.192, 5.75, 15.094]]}, "structure_after_r2SCAN": {"cell_angstrom": [10.5, 10.5, 29.0], "elements": "O O O Si O Si O Si O O O Si Si O Si O Si O O Si O O O Si Si O O O Si Si O Si O Si O Si O Si O Si O O Si O Si O O O O Si O O O O O O O O O O Si O Si O Si O O O O O Si O O O O O Hf O Hf Hf Hf Hf O O O O Hf O O Hf O O Hf O O Hf O O Hf O O O Hf O O O O Hf O Hf Hf O O O Hf O Hf O Hf O Hf O O Hf O O O O O O O O O O Hf Hf O Hf O Hf O O Hf O O Ta O O O O O O O O O Al Ta O Ta Ta O Al O O Al O Al O", "tags": "000101100101110000010110110111000110101010011011010010101100001101010001111121112211212122222212221121112121221222111212111222212112112122122112111111111111111111111111", "positions_angstrom": [[5.747, 2.725, 7.641], [1.735, 3.892, 5.673], [0.318, 4.396, 7.819], [6.252, 3.106, 9.092], [6.294, 5.914, 7.501], [4.488, 3.722, 11.265], [1.413, 3.8, 10.259], [0.259, 4.372, 6.192], [9.318, 0.576, 5.411], [9.592, 4.876, 12.848], [5.131, 6.697, 5.406], [9.571, 8.708, 11.146], [0.684, 4.958, 9.325], [0.73, 1.796, 11.886], [8.843, 1.992, 6.071], [10.344, 5.91, 5.788], [7.461, 5.685, 8.603], [9.013, 8.357, 6.051], [1.593, 8.544, 7.775], [6.7, 7.98, 10.543], [6.5, 4.325, 5.45], [5.619, 8.867, 9.745], [9.78, 10.072, 12.042], [5.953, 2.95, 6.052], [1.562, 7.924, 9.272], [6.047, 7.713, 12.009], [3.918, 0.04, 8.638], [9.968, 5.43, 10.309], [10.28, 5.952, 11.862], [4.203, 8.946, 8.989], [9.634, 3.344, 5.581], [9.035, 6.769, 6.253], [1.346, 0.962, 8.443], [1.819, 2.956, 11.605], [1.902, 3.719, 13.083], [6.416, 5.857, 5.872], [0.285, 8.533, 10.072], [2.049, 9.017, 6.292], [3.875, 5.058, 11.826], [10.226, 0.905, 8.474], [7.038, 6.522, 9.912], [4.352, 7.884, 7.744], [3.193, 3.701, 6.401], [1.566, 6.309, 9.112], [6.422, 7.365, 13.534], [0.735, 9.336, 5.435], [2.969, 8.423, 9.924], [3.374, 2.507, 11.361], [9.304, 1.963, 7.64], [6.917, 1.997, 11.67], [8.743, 6.346, 7.826], [9.842, 10.011, 7.747], [1.351, 6.2, 12.089], [4.4, 3.028, 5.488], [8.078, 8.842, 10.52], [3.531, 5.275, 6.882], [5.011, 3.885, 9.756], [2.657, 3.51, 16.033], [7.236, 1.981, 5.736], [2.794, 10.474, 6.4], [9.833, 9.723, 6.147], [7.792, 6.409, 5.298], [9.817, 1.112, 11.529], [8.53, 2.043, 12.02], [3.943, 6.858, 6.508], [9.667, 1.026, 9.946], [7.516, 4.09, 8.92], [9.548, 7.386, 12.055], [2.828, 7.73, 5.694], [3.059, 2.506, 7.523], [2.815, 0.906, 7.752], [6.684, 1.87, 10.076], [1.062, 9.014, 17.188], [5.619, 7.777, 19.806], [2.527, 2.531, 19.764], [10.074, 0.329, 18.334], [0.483, 5.244, 22.995], [1.964, 0.045, 19.587], [8.902, 3.995, 14.442], [3.452, 1.537, 16.046], [2.234, 7.908, 21.89], [7.482, 5.245, 22.995], [10.359, 6.575, 17.746], [10.421, 2.981, 15.087], [7.484, 6.497, 21.411], [3.918, 5.379, 14.292], [9.232, 7.908, 21.893], [3.91, -0.154, 17.362], [7.481, 3.773, 21.607], [5.73, 2.657, 21.897], [0.482, 9.023, 21.607], [9.231, 4.097, 23.422], [7.484, -0.008, 23.001], [7.48, 1.246, 21.419], [0.724, 3.919, 18.572], [0.483, -0.009, 23.001], [5.737, 9.345, 23.422], [2.233, 4.095, 23.424], [0.59, 1.886, 19.215], [2.022, 7.706, 19.683], [7.485, 9.026, 21.604], [4.793, 4.943, 18.616], [1.268, 7.013, 16.148], [5.888, 3.25, 12.118], [5.728, 1.289, 23.373], [5.428, 7.948, 14.684], [2.231, 6.537, 23.362], [0.832, 5.754, 19.369], [5.732, 6.54, 23.365], [3.981, 5.244, 22.993], [7.462, 1.574, 19.191], [3.979, 3.771, 21.605], [9.23, 9.343, 23.425], [9.234, 1.287, 23.373], [2.866, 3.922, 18.098], [5.843, 4.822, 16.232], [0.629, 0.314, 16.354], [2.23, 1.285, 23.376], [3.948, 6.669, 19.17], [5.73, 4.099, 23.419], [7.392, 8.237, 18.981], [7.474, 6.063, 18.278], [2.596, 5.146, 19.846], [2.23, 2.654, 21.9], [0.482, 6.496, 21.41], [3.983, 6.497, 21.409], [2.235, 9.342, 23.42], [9.225, 2.426, 19.829], [9.235, 6.538, 23.367], [9.301, 8.212, 19.739], [5.624, 1.909, 19.85], [0.482, 1.244, 21.418], [4.172, 2.378, 17.798], [4.803, 2.543, 14.767], [9.23, 2.656, 21.898], [3.844, 1.014, 19.242], [3.98, 1.245, 21.418], [5.735, 7.908, 21.89], [1.648, 1.685, 17.449], [3.985, -0.008, 23.0], [3.987, 9.024, 21.606], [7.136, 10.151, 18.71], [0.616, 9.179, 19.125], [0.482, 3.771, 21.608], [7.188, 3.08, 17.982], [4.32, 8.824, 16.026], [4.684, 0.101, 14.984], [8.05, 8.138, 16.968], [6.41, 0.749, 12.611], [7.779, 8.232, 13.792], [2.358, 6.006, 17.616], [2.006, 0.673, 15.059], [7.227, -0.004, 15.481], [6.648, 5.746, 13.701], [9.691, -0.064, 15.066], [2.599, 5.444, 13.038], [5.451, 4.444, 14.541], [10.028, 7.723, 15.331], [8.619, 8.942, 15.283], [6.23, 1.13, 14.451], [2.745, 8.181, 15.396], [1.42, 3.815, 14.845], [4.621, 7.701, 17.449], [7.202, 2.864, 14.461], [6.423, 4.644, 17.91], [8.676, 5.271, 15.82], [8.728, 6.409, 17.079], [1.397, 5.586, 14.773]]}, "run_times": ["melt and quench of 2 cells with the learned potential PET-MAD, 64 runs (168 atoms): 2,241 to 5,120 s each on 4 vCPUs (AMD EPYC, Intel Xeon).", "r²SCAN relaxation, 128 runs (168 atoms): 85 to 1,260 s each on 16 vCPUs (AMD EPYC, Intel Xeon).", "HSE06 single point, 3 runs (168 atoms): 426 to 1,190 s each on 16 vCPUs (AMD EPYC, Intel Xeon)."]}